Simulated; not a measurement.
{"material": "amorphous Si₅₁B₂₅Zn₂₄ oxide", "family": "silicate glasses and oxynitrides", "design": {"base": "Si", "second": "B", "second_percent": 25, "third": "Zn", "third_percent": 24, "fourth": null, "fourth_percent": 0, "nitrogen": 0}, "nominal_atomic_percent": {"B": 9.49, "O": 62.05, "Si": 19.35, "Zn": 9.11}, "method": "One cell of this glass, which learned potentials quenched from the melt and DFT then relaxed. One cell's values scatter about the glass's. Springs kept the hot anions from pairing. So fast a quench leaves more disorder than a real glass has, and the composition may really crystallise or unmix. VASP then calculated the cells in r²SCAN+rVV10 at one k-point, without spin. A cell counts as relaxed if no force is over 0.15 eV/Å. A learned potential proposes how the ions follow a strain or a field, and directions in which it slides are pinned. That can leave one cell's modulus a fifth too high. The moduli are Voigt's averages, an upper bound. Neighbours are counted within 1.32 times the cation's usual distance to its three nearest anions, and their means are over the cations. The mean bond length averages each kind of bond's median. The formation energy is from the elements' crystals and molecules, whose runs had their own cutoff and k-meshes, with no correction. The electrons' responses are plain r²SCAN's. The spectrum is of independent electrons on a finer mesh, with the empty bands raised by HSE06's shift. Tauc's line is fitted where α is 30,000 to 200,000 per cm, and no gap is given where it ends well below the cells' lowest transitions. The index is at 633 nm, from ε∞ in a finite field, with that spectrum's dispersion.", "check_against_measurements": {"summary": "Against measurements on dense films and bulk glasses of oxides and oxynitrides, this method's mean error, and its root-mean-square error in a change, were: density 1% low and 5% (45 cases); Young's modulus 18% low and 21% (29 cases); index 1% high and 3% (34 cases); dielectric constant κ 3% low and 37% (76 cases); Tauc gap 13% low and 23% (31 cases, and 1 with no value). Over amorphous materials of all sorts, they were 1% high and 2% for 50 bond lengths, and 1% high and 13% for 53 coordination numbers. No formation energy or thermal conductivity was compared.", "properties": {"density": {"bar": "met", "least_change_taken_as_resolved": "12%"}, "Young's modulus": {"bar": "missed, with an error in a change of 21% (23% among films), against a bar of 11% and 64% for predicting no change", "least_change_taken_as_resolved": "26%"}, "refractive index": {"bar": "missed, with an error in a change of 4.1% among films, against a bar of 3.5% and 19% for predicting no change", "least_change_taken_as_resolved": "7%"}, "dielectric constant κ": {"bar": "missed, with an error in a change of 37% (45% among films), against a bar of 15% and 90% for predicting no change", "least_change_taken_as_resolved": "57%"}, "Tauc gap": {"bar": "missed, with an error in a change of 23%, against a bar of 9% and 39% for predicting no change", "least_change_taken_as_resolved": "26%"}, "mean bond length": {"bar": "missed, with an error in a change of 2.7% among films, against a bar of 2% and 22% for predicting no change", "least_change_taken_as_resolved": "4%"}, "mean coordination number": {"bar": "missed, with an error in a change of 13% (15% among films), against a bar of 10% and 69% for predicting no change", "least_change_taken_as_resolved": "17%"}}}, "atoms_in_the_cell": {"B": 10, "O": 64, "Si": 20, "Zn": 9}, "density_g_per_cm3": 2.459, "youngs_modulus_gpa": 41.763, "mean_coordination": 3.667, "mean_bond_length_angstrom": 1.651, "formation_energy_ev_per_atom": -2.589, "static_dielectric_constant": 4.688, "refractive_index": 1.498, "tauc_gap_ev": 5.348, "bulk_modulus_gpa": 22.651, "shear_modulus_gpa": 17.508, "electronic_dielectric_constant": 2.215, "hse06_gap_between_levels_at_gamma_ev": 5.257, "failures": [], "structure_from_the_learned_potential": {"cubic_cell_side_angstrom": 11.62, "positions_angstrom": {"B": [[10.266, 5.208, 8.017], [7.453, 2.768, 10.193], [10.366, 8.719, 5.042], [0.706, 10.398, 11.098], [2.101, 0.463, 0.595], [11.231, 10.906, 4.311], [8.351, 0.634, 9.264], [7.694, 6.127, 5.456], [7.806, 0.484, 6.575], [9.831, 6.701, 6.261]], "O": [[8.625, 10.971, 9.887], [6.281, 2.701, 9.497], [5.622, 8.13, 6.931], [11.01, 4.238, 8.544], [9.183, 6.117, 11.41], [10.354, 5.515, 6.663], [7.57, 1.552, 5.751], [3.417, 5.806, 2.754], [0.598, 0.163, 4.48], [3.412, 3.129, 3.092], [10.702, 7.738, 5.964], [6.791, 0.827, 3.19], [4.055, 5.932, 6.966], [5.846, 5.067, 3.269], [2.018, 11.032, 6.638], [9.808, 9.595, 8.069], [7.584, 3.178, 3.734], [1.434, 9.02, 8.212], [7.737, 3.88, 10.936], [4.464, 3.394, 7.732], [1.296, 3.704, 10.799], [9.469, 8.583, 4.087], [2.848, 9.177, 2.654], [2.852, 1.332, 5.02], [2.623, 6.418, 9.969], [5.114, 10.533, 2.642], [5.272, 2.303, 4.774], [7.991, 4.961, 1.74], [0.651, 1.65, 6.608], [8.503, 6.961, 6.197], [4.448, 9.187, 0.505], [11.134, 9.851, 5.285], [8.191, 5.655, 4.283], [4.722, 6.592, 0.049], [3.243, 3.89, 5.519], [8.299, 1.683, 10.124], [11.584, 6.718, 10.106], [10.345, 10.888, 3.291], [2.871, 8.58, 6.079], [10.048, 3.674, 0.565], [4.665, 7.118, 4.623], [4.81, 7.654, 9.359], [11.201, 10.384, 10.233], [9.428, 8.352, 10.28], [4.917, 5.012, 9.674], [9.456, 6.06, 8.77], [6.492, 9.615, 8.944], [3.087, 11.334, 1.127], [6.72, 11.371, 0.681], [7.726, 10.845, 6.132], [7.753, 10.113, 2.805], [3.407, 4.142, 0.714], [5.553, 7.477, 2.272], [0.939, 0.008, 0.044], [6.822, 8.312, 0.074], [2.009, 4.48, 7.801], [8.16, 0.753, 7.932], [6.457, 5.845, 5.927], [1.225, 4.433, 2.251], [2.289, 1.808, 0.606], [1.492, 9.358, 11.262], [3.961, 9.854, 8.123], [3.722, 2.69, 10.152], [9.763, 8.965, 1.515]], "Si": [[3.822, 10.06, 1.75], [9.995, 6.781, 10.12], [2.809, 4.373, 2.224], [5.193, 8.827, 8.357], [3.421, 4.425, 7.024], [4.868, 3.447, 9.296], [4.861, 6.332, 3.177], [9.294, 9.689, 2.844], [6.784, 1.91, 4.366], [1.548, 0.693, 5.726], [6.587, 11.138, 2.258], [2.695, 3.081, 11.338], [8.779, 4.553, 0.368], [4.215, 6.376, 10.154], [7.41, 4.676, 3.219], [3.707, 2.64, 4.585], [5.147, 6.778, 6.159], [5.393, 7.888, 0.709], [9.83, 9.853, 9.679], [2.605, 9.638, 7.238]], "Zn": [[0.196, 3.914, 0.837], [8.562, 7.908, 0.636], [6.758, 10.175, 10.884], [1.53, 8.008, 10.019], [1.16, 5.136, 9.529], [0.575, 3.233, 7.443], [11.492, 9.307, 7.26], [3.15, 8.725, 4.33], [7.875, 9.728, 7.584]]}}, "structure_relaxed_by_dft": {"cubic_cell_side_angstrom": 11.551, "positions_angstrom": {"B": [[10.119, 5.158, 7.932], [7.376, 2.732, 10.144], [10.374, 8.71, 4.919], [0.662, 10.284, 11.086], [1.996, 0.463, 0.647], [11.212, 10.922, 4.219], [8.328, 0.615, 9.203], [7.668, 6.181, 5.458], [7.807, 0.403, 6.533], [9.805, 6.738, 6.192]], "O": [[8.598, 10.906, 9.85], [6.194, 2.625, 9.467], [5.633, 8.105, 6.914], [10.838, 4.165, 8.455], [9.113, 6.064, 11.34], [10.27, 5.533, 6.6], [7.615, 1.475, 5.693], [3.403, 5.757, 2.749], [0.662, 0.234, 4.394], [3.468, 3.085, 3.053], [10.706, 7.727, 5.843], [6.784, 0.908, 3.109], [4.054, 5.894, 7.001], [5.835, 5.024, 3.287], [2.058, 10.905, 6.515], [9.74, 9.488, 7.987], [7.648, 3.206, 3.784], [1.41, 8.989, 8.18], [7.63, 3.851, 10.893], [4.373, 3.332, 7.699], [1.229, 3.704, 10.719], [9.499, 8.568, 3.942], [2.824, 9.169, 2.709], [2.92, 1.348, 5.03], [2.579, 6.378, 9.891], [5.087, 10.534, 2.642], [5.326, 2.332, 4.784], [7.96, 4.957, 1.752], [0.705, 1.58, 6.624], [8.473, 7.062, 6.172], [4.402, 9.158, 0.534], [11.105, 9.863, 5.194], [8.16, 5.722, 4.276], [4.647, 6.554, 0.087], [3.277, 3.928, 5.448], [8.252, 1.68, 10.05], [11.454, 6.681, 9.945], [10.319, 10.913, 3.203], [2.918, 8.44, 6.117], [9.963, 3.613, 0.549], [4.645, 7.055, 4.633], [4.815, 7.566, 9.322], [11.144, 10.244, 10.153], [9.294, 8.278, 10.182], [4.836, 4.923, 9.669], [9.28, 5.978, 8.694], [6.496, 9.544, 8.903], [3.034, 11.312, 1.146], [6.668, 11.324, 0.643], [7.677, 10.698, 6.096], [7.726, 10.106, 2.779], [3.359, 4.106, 0.69], [5.52, 7.447, 2.293], [0.835, 11.518, 0.125], [6.768, 8.25, 0.082], [1.932, 4.458, 7.699], [8.173, 0.721, 7.87], [6.461, 5.831, 5.96], [1.218, 4.347, 2.286], [2.126, 1.823, 0.639], [1.47, 9.26, 11.27], [3.946, 9.796, 8.135], [3.629, 2.592, 10.102], [9.713, 9.034, 1.373]], "Si": [[3.782, 10.045, 1.774], [9.861, 6.719, 10.013], [2.805, 4.321, 2.219], [5.181, 8.771, 8.354], [3.376, 4.405, 6.982], [4.78, 3.365, 9.263], [4.845, 6.281, 3.185], [9.278, 9.712, 2.742], [6.826, 1.92, 4.349], [1.602, 0.685, 5.679], [6.557, 11.123, 2.226], [2.606, 3.048, 11.268], [8.703, 4.513, 0.367], [4.164, 6.313, 10.117], [7.414, 4.684, 3.242], [3.763, 2.648, 4.564], [5.129, 6.74, 6.173], [5.338, 7.851, 0.728], [9.755, 9.762, 9.596], [2.613, 9.551, 7.225]], "Zn": [[0.172, 3.821, 0.882], [8.51, 7.862, 0.634], [6.738, 10.114, 10.8], [1.477, 7.96, 9.967], [1.106, 5.111, 9.427], [0.498, 3.178, 7.398], [11.438, 9.324, 7.167], [3.16, 8.638, 4.359], [7.817, 9.437, 7.43]]}}, "run_times": ["melt and quench on the learned potential PET-MAD-S 1.6 (with VASP's single points, to correct its pressure), 6 runs (98 to 105 atoms): 4,717 to 7,916 s each on 4 vCPUs (AMD EPYC, Intel Xeon).", "r²SCAN+rVV10 relaxation in VASP, 6 runs (98 to 105 atoms): 676 to 3,741 s each on 16 vCPUs (AMD EPYC, Intel Xeon).", "r²SCAN response to a field in VASP, 4 runs (98 to 105 atoms): 1,430 to 1,856 s each on 16 vCPUs (AMD EPYC).", "r²SCAN+rVV10 force constants in VASP, 4 runs (98 to 105 atoms): 1,370 to 2,034 s each on 16 vCPUs (AMD EPYC).", "r²SCAN+rVV10 elastic constants in VASP, with no result: 2,344 s on 16 vCPUs (AMD EPYC).", "HSE06 levels in VASP, 4 runs (98 to 105 atoms): 167 to 319 s each on 16 vCPUs (AMD EPYC, Intel Xeon).", "r²SCAN optical spectrum in VASP, 4 runs (98 to 105 atoms): 524 to 994 s each on 16 vCPUs (AMD EPYC, Intel Xeon).", "r²SCAN+rVV10 elastic constants in VASP, 5 runs (98 to 105 atoms): 1,663 to 3,380 s each on 16 vCPUs (AMD EPYC, Intel Xeon).", "r²SCAN response to a field in VASP (again, by damped steps, as the Born charges had missed their sum rule) (98 atoms): 2,920 s on 16 vCPUs (Intel Xeon)."]}